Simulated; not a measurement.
{"formula": "Na2CaZnAs2", "space_group": "Pmc2_1", "property": "orbital make-up of the electronic states", "method": {"name": "r²SCAN, with Löwdin's projections of the states", "program": "our DFT code", "known_error": "In our tests on 61 crystals, our DFT code and VASP agreed within 0.05 eV on a centre and 1 point on a share nine times in ten, but another choice of orbitals often changes a share by 10 to 60% of itself, and typically moves a centre by 0.1 eV, or by 0.3 for an early metal's d and 0.7 for a metal's p."}, "notes": ["Our DFT code projects the states on free atoms' orbitals, made orthogonal by Löwdin's method, and our own script averages over energy, so counts and shares are approximate.", "A shell's centre is the mean energy of the middle 80% of its filled states, over all its element's atoms, and its marks are the means around their 10% and 90% points. Its count includes its share of the bonds, so a formally empty shell has one too.", "In our tests against measurement (in arXiv:1505.05245 and arXiv:2007.11150), r²SCAN put the d states of Zn and Cd 1.6 to 3.2 eV too high.", "Energies are from the valence-band top, and states are counted down to −17 eV. A shell may have gaps between its marks, so its centre is a mean and needn't be a level. Weight in a distant band can pull a mark far out, and the centre too.", "The shares of the highest filled and the lowest empty state are means over any states that are degenerate with them. Those within 0.3 eV can differ, since a flatter band nearby can outweigh that state.", "The empty d shell of Ca is projected on for the shares, and not for the counts.", "The d shell of Ca is wide enough to take in part of the neighbours' states, so its weight in the filled states can be too high."], "caution": "Some of these results are doubtful; see the notes after them.", "structure": {"cell": {"a": 4.299, "b": 8.375, "c": 7.299}, "sites": [["Na", "2a", 0, 0.1624, 0], ["Na", "2b", 0.5, 0.0844, 0.3259], ["Ca", "2a", 0, 0.4469, 0.3575], ["Zn", "2b", 0.5, 0.3176, 0.7004], ["As", "2a", 0, 0.1727, 0.6104], ["As", "2b", 0.5, 0.3846, 0.0696]], "relaxed_in": "r²SCAN", "starting_structure": "a calculated one from the Alexandria database"}, "values": {"filled_shells": {"Zn 3d": {"electrons_per_atom": 10.0, "centre_eV": -7.06, "lower_mark_eV": -7.2, "upper_mark_eV": -6.9}, "As 4s": {"electrons_per_atom": 1.8, "centre_eV": -10.23, "lower_mark_eV": -10.7, "upper_mark_eV": -7.5}, "As 4p": {"electrons_per_atom": 4.8, "centre_eV": -1.85, "lower_mark_eV": -3.9, "upper_mark_eV": -0.7}}, "shares_within_0.3_eV_of_the_valence_band_top_percent": {"As 4p": 90, "Ca 3d": 6, "Zn 3d": 2, "the rest": 3}, "shares_within_0.3_eV_of_the_conduction_band_bottom_percent": {"As 4s": 23, "As 4p": 15, "Ca 3d": 12, "the rest": 49}, "shares_of_the_highest_filled_state_percent": {"As 4p": 93, "Ca 3d": 3, "Zn 3d": 2, "the rest": 2}, "shares_of_the_lowest_empty_state_percent": {"As 4s": 29, "Ca 3d": 10, "As 4p": 6, "the rest": 55}}, "ground_state": {"method": "r²SCAN", "program": "our DFT code", "energy_above_hull_meV_per_atom": 0, "magnetic_order": "none"}, "notes_on_the_results": {"notes": ["At the conduction-band bottom the band is so light that few k-points lie near it, so the shares within 0.3 eV of it may be off by 10 points.", "The rest of the states lies in shells that aren't named, such as most elements' outer s, or in no orbital, as between the atoms. At the conduction-band bottom it is so large that the named shells are a poor description. Most metals' empty p shells aren't projected on, so their neighbours' counts and shares take in part of that weight.", "The remaining notes are on the crystal's structure and ground state.", "At its size, the gap in r²SCAN is typically 20 to 40% too narrow, by our tests, and can be under half the real one."]}, "run_times": {"this_property": ["Our DFT code, r²SCAN single point with density of states, 2 runs (12 atoms, 112 k-points, 728-point k-mesh for the density of states): 32 to 55 s each on 16 vCPUs.", "Of these, the runs added for the analysis of the shells (methods run: r²SCAN) used 15 vCPU-minutes.", "Of these, the runs added for the analysis of the band edges (methods run: r²SCAN) used 8.5 vCPU-minutes.", "A calculation may also rest on runs that weren't added for it."]}}